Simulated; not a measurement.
{"formula": "Zr5BBi3", "space_group": "P6_3/mcm", "property": "relaxed structure and formation energy", "method": {"name": "r²SCAN", "program": "dft", "known_error": "On compounds other than oxides and halides in our tests, it missed measured formation enthalpies by 0.06 eV per atom and volumes by 1.6% on average. Its competing phases and elements may have used any of our builds. Put on one zero, their energies agreed within 0.13 meV per atom in nine of ten, but about one magnetic run in fifty ended in another state."}, "notes": ["A learned potential took the relaxation's first steps, and DFT finished it. No distortion of lower symmetry was looked for, except any that an order of spins or orbitals brings, so the crystal may be unstable against one.", "The values with spin–orbit coupling rest on a further run, with no atom moved. All the others leave it out. In our tests on four compounds of Pb, formation energies lay 0.12 eV per atom below measured enthalpies on average without the coupling, and 0.03 below with it.", "The hull is built from a list of measured and predicted phases of these elements, in the same method. Most of those were relaxed by a learned potential and then loosely by DFT, which in a few left the potential's cell as it was.", "In our tests the cohesive energies of 22 transition metals missed by 0.4 eV per atom on average, and a compound carries its elements' errors in proportion.", "Without spin–orbit coupling, which lowers free atoms of Tl, Pb, Bi and Po, the cohesive energy is too high.", "The states at the Fermi level are averaged over about 0.1 eV.", "A label such as Zr1 counts that element's sites, in the structure's order.", "The formation energy is relative to ω-Zr (lower in r²SCAN than its usual form), α-rhombohedral B and rhombohedral Bi.", "Our list of phases has no other structure of this formula, so none was compared."], "structure": {"cell": {"a": 8.677, "c": 5.877}, "sites": [["Zr", "4d", "1/3", "2/3", 0], ["Zr", "6g", 0.2267, 0, 0.25], ["B", "2b", 0, 0, 0], ["Bi", "6g", 0.6013, 0, 0.25]], "relaxed_in": "r²SCAN", "before_relaxation": {"source": "a calculated one from the Alexandria database", "space_group": "P6_3/mcm", "cell": {"a": 8.727, "c": 5.901}, "sites": [["Zr", "4d", "1/3", "2/3", 0], ["Zr", "6g", 0.2253, 0, 0.25], ["B", "2b", 0, 0, 0], ["Bi", "6g", 0.601, 0, 0.25]]}}, "values": {"formation_energy_eV_per_atom": -0.591, "energy_above_hull_meV_per_atom": 0, "cohesive_energy_eV_per_atom": 5.2, "band_gap_eV": 0.0, "states_at_fermi_level_per_eV_per_atom": 0.32, "unenhanced_sommerfeld_coefficient_mJ_per_K2_per_mol_of_atoms": 0.76, "density_g_per_cm3": 9.48, "volume_Å3_per_atom": 21.29, "magnetic_order": "none", "formation_energy_with_spin_orbit_eV_per_atom": -0.558, "band_gap_with_spin_orbit_eV": 0.0, "states_at_fermi_level_with_spin_orbit_per_eV_per_atom": 0.33, "dimensions_of_bonding": 3, "is_polar": false, "nearest_neighbours_Å": {"Zr–B": 2.46, "Zr–Zr": 2.94, "Zr–Bi": 3.01}, "neighbours": {"Zr1": "8 Zr (2 at 2.94 and 6 at 3.75 Å) and 6 Bi at 3.03 Å", "Zr2": "2 B at 2.46 Å (74° apart), 5 Bi (2 at 3.01, 1 at 3.25 and 2 at 3.30 Å) and 10 Zr (2 at 3.41, 4 at 3.54 and 4 at 3.75 Å)", "B": "6 Zr at 2.46 Å [BZr₆ octahedron]", "Bi": "9 Zr at 3.01 to 3.30 Å and 2 Bi at 3.42 Å"}, "lowest_mixture_of_other_formulas": [{"formula": "Zr10Bi7", "space_group": "P-31m", "share_of_atoms": 0.708, "formation_energy_eV_per_atom": -0.463, "structure_is_by_analogy": true}, {"formula": "ZrB2", "space_group": "P6/mmm", "share_of_atoms": 0.167, "formation_energy_eV_per_atom": -1.063, "structure_is_from": "the Materials Project"}, {"formula": "Zr2Bi", "space_group": "I4/mmm", "share_of_atoms": 0.125, "formation_energy_eV_per_atom": -0.416, "structure_is_by_analogy": true}], "energy_above_that_mixture_meV_per_atom": -34}, "notes_on_the_results": {"notes": ["The relaxed crystal is itself among the listed phases, one from Alexandria.", "No lower state came from starting with parallel spins."]}, "run_times": {"relaxation_and_ground_state": ["The learned potential PET-MAD, first guess at the structure, which DFT may not use (18 atoms): 13 s on 4 vCPUs (Intel Xeon).", "r²SCAN single point, 5 runs (18 atoms): from 12 s (36 k-points, spin-polarised) to 21 s (324 k-points) on 4 vCPUs, summing to 92 s.", "r²SCAN relaxation (18 atoms, 175 k-points, 6 steps): 56 s on 4 vCPUs (Intel Xeon Platinum 8175M).", "r²SCAN single point with band energies (18 atoms, 175 k-points, bands at 78 k-points): 11 s on 16 vCPUs (AMD EPYC).", "r²SCAN single point with density of states (18 atoms, 80 k-points, 640-point k-mesh for the density of states): 30 s on 4 vCPUs (Intel Xeon Platinum 8375C).", "r²SCAN+SOC single point with density of states (18 atoms, 80 k-points, 640-point k-mesh for the density of states): 55 s on 16 vCPUs (Intel Xeon).", "Together these used 30 vCPU-minutes."]}}